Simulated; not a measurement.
{"formula": "V6InSb", "space_group": "Pm-3", "property": "relaxed structure and formation energy", "method": {"name": "r²SCAN", "program": "dft", "known_error": "On magnetic metals in our tests, it missed measured formation enthalpies by 0.08 eV per atom and volumes by 2% on average. Its competing phases and elements may have used any of our builds. Put on one zero, their energies agreed within 0.13 meV per atom in nine of ten, but about one magnetic run in fifty ended in another state."}, "notes": ["A learned potential took the relaxation's first steps, and DFT finished it. No distortion of lower symmetry was looked for, except any that an order of spins or orbitals brings, so the crystal may be unstable against one.", "The values with spin–orbit coupling rest on a further run, with no atom moved and the spins started along c. All the others leave it out.", "The hull is built from a list of measured and predicted phases of these elements, in the same method. Most of those were relaxed by a learned potential and then loosely by DFT, which in a few left the potential's cell as it was.", "In our tests the cohesive energies of 22 transition metals missed by 0.4 eV per atom on average, and a compound carries its elements' errors in proportion.", "The formation energy is relative to bcc V, tetragonal In and rhombohedral Sb.", "Our list of phases has no other structure of this formula, so none was compared.", "r²SCAN can give a metal moments that are too large, or that the real one lacks, and can choose the wrong order.", "r²SCAN's large moments on V made several metals' volumes over 5% too large in our tests."], "caution": "Some of these results are doubtful; see the notes after them.", "structure": {"cell": {"a": 5.021}, "sites": [["V", "6f", 0.2518, 0, 0.5], ["In", "1a", 0, 0, 0], ["Sb", "1b", 0.5, 0.5, 0.5]], "relaxed_in": "r²SCAN", "before_relaxation": {"source": "a guess, made by putting other elements into a known structure and scaling its cell", "space_group": "Pm-3", "cell": {"a": 4.926}, "sites": [["V", "6f", 0.2437, 0, 0.5], ["In", "1a", 0, 0, 0], ["Sb", "1b", 0.5, 0.5, 0.5]]}}, "values": {"formation_energy_eV_per_atom": -0.12, "energy_above_hull_meV_per_atom": 38, "cohesive_energy_eV_per_atom": 4.24, "band_gap_eV": 0.0, "states_at_fermi_level_per_eV_per_atom": 0.17, "unenhanced_sommerfeld_coefficient_mJ_per_K2_per_mol_of_atoms": 0.4, "density_g_per_cm3": 7.12, "volume_Å3_per_atom": 15.82, "magnetic_order": "antiferromagnetic", "kind_of_order_is_decided_in_this_method": true, "net_moment_μB_per_formula_unit": 0.0, "formation_energy_with_spin_orbit_eV_per_atom": -0.121, "band_gap_with_spin_orbit_eV": 0.0, "states_at_fermi_level_with_spin_orbit_per_eV_per_atom": 0.17, "dimensions_of_bonding": 3, "is_polar": false, "nearest_neighbours_Å": {"V–V": 2.49, "V–Sb": 2.8, "V–In": 2.81}, "neighbours": {"V": "10 V (1 at 2.49, 1 at 2.53 and 8 at 3.07 Å), 2 Sb at 2.80 Å and 2 In at 2.81 Å", "In": "12 V at 2.81 Å [icosahedron]", "Sb": "12 V at 2.80 Å [icosahedron]"}, "lowest_mixture_of_other_formulas": [{"formula": "V3Sb", "space_group": "Pm-3n", "share_of_atoms": 0.5, "formation_energy_eV_per_atom": -0.278, "structure_is_from": "the Materials Project"}, {"formula": "V", "share_of_atoms": 0.325}, {"formula": "V2In5", "space_group": "P4/mbm", "share_of_atoms": 0.175, "formation_energy_eV_per_atom": -0.106, "structure_is_by_analogy": true}], "energy_above_that_mixture_meV_per_atom": 38}, "notes_on_the_results": {"notes": ["The states at the Fermi level are averaged over about 0.1 eV. Its bands overlap so little that this average may be what gives it most of them, so they and the Sommerfeld coefficient are only rough.", "In its magnetic order, a distortion strains the crystal by up to 0.3% and shifts atoms by up to 0.04 Å, which is averaged out in the structure that is given.", "It has no gap, as the valence and conduction bands overlap, by at least 0.05 eV.", "With spin–orbit coupling it has no gap, as the valence and conduction bands overlap by at least 0.04 eV. Without it there is none, as they overlap by at least 0.05 eV. The two overlaps come from different k-points, so a change in them needn't all be the coupling's."]}, "run_times": {"relaxation_and_ground_state": ["The learned potential PET-OMat, first guess at the structure, which DFT may not use (8 atoms): 7 s on 4 vCPUs (AMD EPYC).", "r²SCAN single point, 14 runs (8 atoms): from 7 s (432 k-points, light settings) to 52 s (432 k-points, spin-polarised, light settings) on 4 vCPUs (AMD EPYC), summing to 5.6 min.", "r²SCAN single point, 12 runs (spin-polarised): from 9 s (8 atoms, 432 k-points, light settings) to 29 s (16 atoms, 350 k-points) on 16 vCPUs (AMD EPYC), summing to 2.7 min.", "r²SCAN relaxation, 6 runs (spin-polarised): from 9 s (8 atoms, 432 k-points, 4 steps) to 49 s (16 atoms, 160 k-points, 10 steps) on 16 vCPUs (AMD EPYC), summing to 2.2 min.", "r²SCAN single point with band energies, 4 runs (8 atoms, 686 k-points, spin-polarised): from 17 s (bands at 22 k-points) to 43 s (bands at 577 k-points) on 16 vCPUs (AMD EPYC), summing to 2.2 min.", "r²SCAN single point with density of states (8 atoms, 128 k-points, 1,024-point k-mesh for the density of states, spin-polarised): 25 s on 16 vCPUs (AMD EPYC).", "r²SCAN+SOC single point with density of states (8 atoms, 128 k-points, 1,024-point k-mesh for the density of states): 6.2 min on 16 vCPUs (AMD EPYC).", "r²SCAN+SOC single point with band energies (8 atoms, 128 k-points, bands at 12 k-points): 39 s on 16 vCPUs (AMD EPYC).", "Together these used 4.2 vCPU-hours."]}}